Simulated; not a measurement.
{"formula": "FeRu3Al4", "space_group": "I4/mmm", "property": "magnetocrystalline anisotropy and orbital moments", "method": {"name": "r²SCAN with spin–orbit coupling, in the projected form, by second variation, summed by tetrahedra", "program": "dft", "known_error": "On 20 ferromagnetic metals in our tests, given their measured structures and orders, it had the measured easy direction for 16 and the anisotropy constant within a factor of two for 10, but another order can reverse its sign. r²SCAN has no unique form for spins that can tilt. On 60 random magnets with small cells, in the DFT code but with smearing, older PAW data and coarser k-meshes, the spin–orbit part in its multicollinear form, which we trust less, differed from the projected form's by a median of 21%, and had the other sign for 6. In the projected form, second variation came within 10% of self-consistent runs for 56 of the 58 of those that had both."}, "notes": ["In the calculated order, spins are opposed in half of the Fe–Fe pairs at 4.27 Å and in all at 6.03 Å. The real crystal's pattern can be another.", "The anisotropy is for 0 K, and includes the dipolar energy. We haven't tested the orbital moments against measurements.", "An element's sites are numbered as they come in the structure.", "The remaining notes are on the crystal's structure and ground state.", "r²SCAN puts the magnetic metals Cr, Fe and Co too low in energy beside many of their compounds, so one that has been made can seem unstable, most of all where that element is among its competing phases.", "r²SCAN can give a metal moments that are too large, or that the real one lacks, and can choose the wrong order."], "structure": {"cell": {"a": 4.266, "c": 11.595}, "sites": [["Fe", "2a", 0, 0, 0], ["Ru", "2b", 0, 0, 0.5], ["Ru", "4e", 0, 0, 0.2436], ["Al", "8g", 0, 0.5, 0.1274]], "relaxed_in": "r²SCAN", "starting_structure": "a calculated one from the Alexandria database"}, "values": {"anisotropy_constant_MJ_per_m3": -1.41, "anisotropy_energy_meV_per_magnetic_atom": -0.93, "easy_plane_at_right_angles_to": "[0 0.13 1]", "direction_is_clear_of_the_k_point_error": true, "orbital_moments_μB": {"spins along [0 0.13 1]": {"Fe": 0.028, "Ru2": 0.006}, "spins along a": {"Fe": 0.071, "Ru2": 0.006}}}, "ground_state": {"method": "r²SCAN", "program": "dft", "energy_above_hull_meV_per_atom": 35, "magnetic_order": "antiferromagnetic"}, "notes_on_the_results": {"notes": ["Spin–orbit coupling is added to the collinear state by second variation. In r²SCAN the spin moments within atomic spheres are Fe ±2.52, Ru2 ±0.12 μB.", "The spins lie in the plane at right angles to [0 0.13 1]. Along [0 0.13 1] they cost 0.93 meV per magnetic atom more, so K = −1.41 MJ/m³, to within about 0.03 from the k-points and how they are summed. Within the plane, a is easier than [0 1 −0.02] by 0.14 meV per magnetic atom. The order has less symmetry than the crystal, and this is for the domain whose spins are reversed by the shortest step along b and kept by that along a.", "In meV per magnetic atom, the energy along a less that along [0 0.13 1] is made of −0.92 from spin–orbit coupling in second variation with smearing, −0.01 from removing the smearing and +0.00 from the dipolar fields between the atoms (without a sample's shape). Half the change in each element's spin–orbit energy is Fe −0.39, Ru −0.51, Al +0.00. That splits what two elements cause together equally between them, and would add up to the first part if second order were exact.", "Orbital moments are means over a site's atoms, projected on orthogonalised (Löwdin) atomic orbitals, in second variation, and positive where parallel to the atom's spin.", "The dipolar part is summed over the spin density of the run without spin–orbit coupling. It leaves out each atom's field on itself, taking an atom to be all the points that lie nearest to it.", "In its projected form, r²SCAN sees the spin density only along the direction that is being tested, so a tilt of the spins away from that direction has no exchange field.", "The finest k-mesh has 1,800 points. The directions' energies are summed on it by tetrahedra, which have no smearing but converge more slowly with the k-mesh. The density, the spin and orbital moments and the elements' shares have a Gaussian smearing of 0.1 eV. The PAW data and the cutoff, of 561 eV, are the defaults of the DFT code."]}, "run_times": {"this_property": ["r²SCAN single point (16 atoms, 225 k-points, spin-polarised): 52 s on 8 vCPUs (Intel Xeon).", "NumPy and SciPy, dipolar sum over the spin density: 8 s on 8 vCPUs (Intel Xeon).", "r²SCAN single point with force-theorem magnetic anisotropy, continued from the converged state (16 atoms, 225 k-points, 1,800-point k-mesh for the non-self-consistent bands, spin-polarised): 8.3 min on 8 vCPUs (Intel Xeon).", "Together these used 74 vCPU-minutes."]}}